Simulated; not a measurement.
{"formula": "C14H11IN2S", "space_group": "P-1", "property": "effective masses", "method": {"name": "r²SCAN+rVV10 without spin–orbit coupling or phonons, as the bare bands' conductivity masses, averaged over each edge's carriers at 300 K", "program": "The DFT code and BoltzTraP2 26.3.1"}, "notes": ["A carrier's mass is the harmonic mean over directions.", "The distance to the next band is the least at one k-point, among the states within 0.1 eV of the edge.", "Coordinates of k are in the reciprocal axes of the conventional cell.", "The remaining notes are on the crystal's structure and ground state.", "In a crystal of molecules, the gap in r²SCAN+rVV10 was typically 35 to 45% narrower than by G₀W₀ in our tests."], "values": {"electron_mass_mₑ": 3.1, "electron_masses_by_direction_mₑ": {"at 19° from the normal to the ab plane": 1.8, "at 7° from a": 3.1, "at 22° from b": 13}, "electron_density_of_states_mass_mₑ": 3.1, "effective_density_of_conduction_states_at_300_K_per_cm3": 1.4e+20, "conduction_bottom_at": "zone-boundary point k = (0.5, 0, 0)", "distance_to_the_next_conduction_band_eV": 0.35, "hole_mass_mₑ": 3.2, "hole_masses_by_direction_mₑ": {"at 6° from the normal to the bc plane": 1.7, "at 21° from b": 3.8, "at 18° from c": 11}, "hole_density_of_states_mass_mₑ": 3.2, "effective_density_of_valence_states_at_300_K_per_cm3": 1.4e+20, "valence_top_at": "zone-boundary point k = (−0.5, 0.5, 0.5)", "distance_to_the_next_valence_band_eV": 0.12}, "structure": {"cell": {"a": 7.645, "b": 8.108, "c": 11.041, "alpha": 92, "beta": 95.41, "gamma": 109.53}, "sites": [["C", "2i", 0.0266, 0.2113, 0.3668], ["C", "2i", 0.0185, 0.783, 0.8523], ["C", "2i", 0.0184, 0.7128, 0.2017], ["C", "2i", 0.0797, 0.2902, 0.26], ["C", "2i", 0.1263, 0.943, 0.6393], ["C", "2i", 0.1721, 0.9383, 0.8593], ["C", "2i", 0.2246, 0.017, 0.7513], ["C", "2i", 0.2717, 0.0273, 0.9756], ["C", "2i", 0.2886, 0.9591, 0.0892], ["C", "2i", 0.4056, 0.5701, 0.7218], ["C", "2i", 0.4334, 0.2504, 0.098], ["C", "2i", 0.4414, 0.1177, 0.2896], ["C", "2i", 0.4575, 0.7209, 0.655], ["C", "2i", 0.4611, 0.5844, 0.8447], ["H", "2i", 0.0269, 0.2785, 0.0653], ["H", "2i", 0.0227, 0.4208, 0.7696], ["H", "2i", 0.0399, 0.805, 0.2805], ["H", "2i", 0.0901, 0.2748, 0.8652], ["H", "2i", 0.1043, 0.2701, 0.454], ["H", "2i", 0.17, 1.0053, 0.5566], ["H", "2i", 0.2012, 0.4082, 0.2636], ["H", "2i", 0.3434, 0.1376, 0.757], ["H", "2i", 0.3246, 0.4437, 0.6759], ["H", "2i", 0.3986, -0.0024, 0.3356], ["H", "2i", 0.4258, 0.4695, 0.8974], ["N", "2i", 0.3612, 0.2041, 0.9825], ["N", "2i", 0.391, 0.1048, 0.1673], ["S", "2i", 0.2349, 0.7468, 0.1345], ["I", "2i", 0.3838, 0.6993, 0.4664]], "relaxed_in": "r²SCAN+rVV10", "starting_structure": "a measured one from the Crystallography Open Database"}, "ground_state": {"method": "r²SCAN+rVV10", "program": "dft", "energy_above_hull_meV_per_atom": 249, "magnetic_order": "none"}, "notes_on_the_results": {"notes": ["The remaining notes are on the crystal's structure and ground state.", "Its volume ends 6% smaller than in the measured structure from which it began. The calculation leaves out thermal and zero-point expansion."], "on_the_method": {"known_error": "We have no test on crystals of molecules or on bands as narrow as its electrons' and holes', whose masses depend strongly on the functional, and whose real carriers often hop as small polarons."}}, "run_times": {"this_property": ["r²SCAN+rVV10 single point with band energies, 5 runs (58 atoms, 18 k-points): from 22 s (bands at 46 k-points) to 59 s (bands at 320 k-points) on 16 vCPUs (Intel Xeon), summing to 3.9 min.", "BoltzTraP2, band interpolation and Boltzmann transport (58 atoms, 5 bands, 400 irreducible k-points): 5 s on 4 vCPUs (AMD EPYC).", "Together these used 62 vCPU-minutes."]}}